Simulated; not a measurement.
{"formula": "Ag2BeSnSe4", "space_group": "I-42m", "property": "point defect", "of": {"defect": "Sn on Ag's site"}, "method": {"name": "HSE06 supercell at one k-point, with the atoms held where r²SCAN+rVV10 left them after a search in PBEsol, and corrected for its size", "program": "VASP 6.6.1, with our DFT code for the band gap and the permittivities, and pydefect 0.10.1 for the correction"}, "notes": ["Only the nearest neighbours are listed, so longer bonds may be left out.", "The remaining notes are on the crystal's structure and ground state.", "The ground state's two gaps alone don't show whether spin–orbit coupling has inverted the bands.", "r²SCAN+rVV10 puts Cu's and Ag's filled d levels too high, so such a compound's gap is typically 0.6 to 1.1 eV too narrow, and can close."], "caution": "Some of these results are doubtful; see the notes after them.", "structure": {"cell": {"a": 5.52, "c": 12.643}, "sites": [["Ag", "4d", 0, 0.5, 0.25], ["Be", "2a", 0, 0, 0], ["Sn", "2b", 0, 0, 0.5], ["Se", "8i", 0.2254, 0.2254, 0.1116]], "relaxed_in": "r²SCAN+rVV10", "starting_structure": "a calculated one, made by putting other elements into a structure from the Materials Project or the Crystallography Open Database and relaxing it with the learned potential PET-OMat"}, "values": {"host_band_gap_eV": 0.72, "stable_charges": [1, 0], "further_charges_may_be_stable": true, "transition_levels": [{"charges": "+1/0", "above_valence_band_eV": null, "below_conduction_band_eV": null}]}, "ground_state": {"method": "r²SCAN+rVV10", "program": "our DFT code", "energy_above_hull_meV_per_atom": 54, "magnetic_order": "none"}, "notes_on_the_results": {"notes": ["Charges from +3 to +1 were calculated, in a supercell of 48 atoms whose images lie 10.8 Å apart. There, at one mean-value k-point, away from Γ, VASP relaxed ten defect structures with PBEsol, and then, with r²SCAN+rVV10, the best at each charge that the defect held. A relaxation stops, often at its first step in the second functional, once it is predicted to gain under 4 meV more in the first or 8 meV in the second, and that gain is counted. One that runs out of steps may have up to 50 meV left. The size correction (after Kumagai and Oba) uses a static permittivity of 9.5 to 12.0 by axis, from our DFT code's perturbation theory with r²SCAN. That functional gives this crystal a direct gap of only 0.19 eV, so the permittivity is a rough one, from a coarse k-mesh that avoids the points of high symmetry.", "VASP then ran HSE06 on one of the defect's structures and on the perfect cell, with the atoms held. Those are the states that were stable in r²SCAN or might become so, and the hybrid hasn't tested any other charge. The valence-band top is the perfect cell's highest level, moved by r²SCAN's step from its k-point to the true top, and the gap of 0.7 eV is HSE06's by our DFT code. These values leave out spin–orbit coupling, which narrows the ground state's gap by 0.06 eV.", "As the Fermi level rises through the gap, the defect's charge goes from +1 to 0. (+1/0) isn't settled: at a charge of 0, not every starting structure settled in the search for a distortion that traps its electron. It isn't known whether the defect can turn negative.", "Counting from the valence-band top, the study from r²SCAN+rVV10's energies, in the same gap, has (+1/0) not settled.", "At a charge of +1, it has 4 Se at 2.76 to 2.87 Å and 1 Ag at 3.18 Å, where Ag had 4 Se at 2.63 Å, and lies 0.5 Å off the site."], "on_the_method": {"known_error": "This sort of defect wasn't checked systematically, but donors' levels deeper than 0.1 eV were 0.3 eV from measured ones on average, and anion vacancies' 0.5 eV."}}, "run_times": {"this_property": ["Our DFT code, r²SCAN single point, 2 runs (8 atoms): 7 s (75 k-points) and 14 s (200 k-points) on 4 vCPUs (AMD EPYC).", "Our DFT code, r²SCAN single point with band energies, 3 runs (8 atoms, 147 k-points): from 9 s (bands at 3 k-points) to 18 s (bands at 70 k-points) on 4 vCPUs (AMD EPYC), summing to 37 s.", "Our DFT code, HSE06 single point with band energies, 2 runs (8 atoms, 75 k-points): 51 s (bands at 1 k-point) and 80 s (bands at 3 k-points) on 16 vCPUs (AMD EPYC).", "Our DFT code, HSE06 single point (8 atoms, 75 k-points): 19 s on 16 vCPUs (AMD EPYC).", "Our DFT code, r²SCAN single point with band energies (8 atoms, 147 k-points, bands at 4 k-points): 10 s on 4 vCPUs (Intel Xeon 6975P-C).", "Our DFT code, r²SCAN DFPT permittivity and Born charges with their ground state (8 atoms, 75 k-points): 32 min on 4 vCPUs (Intel Xeon Platinum 8124M).", "Our DFT code, r²SCAN DFPT Γ-point phonons with their ground state (8 atoms, 75 k-points): 54 min on 4 vCPUs (Intel Xeon 6975P-C).", "pydefect, finite-size charge corrections, 12 runs: 2 to 3 s each on 4 vCPUs (AMD EPYC), summing to 26 s.", "Its runs, timed or not, include those on the perfect crystal, and the semilocal search for the defect's structures."]}}